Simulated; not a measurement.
{"material": "amorphous Si₉₀P₁₀ oxide", "family": "silicate glasses and oxynitrides", "design": {"base": "Si", "second": "P", "second_percent": 10, "third": null, "third_percent": 0, "fourth": null, "fourth_percent": 0, "nitrogen": 0}, "nominal_atomic_percent": {"O": 67.21, "P": 3.28, "Si": 29.51}, "method": "One cell of this glass, which learned potentials quenched from the melt and DFT then relaxed. One cell's values scatter about the glass's. Springs kept the hot anions from pairing. So fast a quench leaves more disorder than a real glass has, and the composition may really crystallise or unmix. VASP then calculated the cells in r²SCAN+rVV10 at one k-point, without spin. A cell counts as relaxed if no force is over 0.15 eV/Å. A learned potential proposes how the ions follow a strain or a field, and directions in which it slides are pinned. That can leave one cell's modulus a fifth too high. The moduli are Voigt's averages, an upper bound. Neighbours are counted within 1.32 times the cation's usual distance to its three nearest anions, and their means are over the cations. The mean bond length averages each kind of bond's median. The formation energy is from the elements' crystals and molecules, whose runs had their own cutoff and k-meshes, with no correction. The electrons' responses are plain r²SCAN's. The spectrum is of independent electrons on a finer mesh, with the empty bands raised by HSE06's shift. Tauc's line is fitted where α is 30,000 to 200,000 per cm, and no gap is given where it ends well below the cells' lowest transitions. The index is at 633 nm, from ε∞ in a finite field, with that spectrum's dispersion.", "check_against_measurements": {"summary": "Against measurements on dense films and bulk glasses of oxides and oxynitrides, this method's mean error, and its root-mean-square error in a change, were: density 1% low and 5% (45 cases); Young's modulus 18% low and 21% (29 cases); index 1% high and 3% (34 cases); dielectric constant κ 3% low and 37% (76 cases); Tauc gap 13% low and 23% (31 cases, and 1 with no value). Over amorphous materials of all sorts, they were 1% high and 2% for 50 bond lengths, and 1% high and 13% for 53 coordination numbers. No formation energy or thermal conductivity was compared.", "properties": {"density": {"bar": "met", "least_change_taken_as_resolved": "12%"}, "Young's modulus": {"bar": "missed, with an error in a change of 21% (23% among films), against a bar of 11% and 64% for predicting no change", "least_change_taken_as_resolved": "26%"}, "refractive index": {"bar": "missed, with an error in a change of 4.1% among films, against a bar of 3.5% and 19% for predicting no change", "least_change_taken_as_resolved": "7%"}, "dielectric constant κ": {"bar": "missed, with an error in a change of 37% (45% among films), against a bar of 15% and 90% for predicting no change", "least_change_taken_as_resolved": "57%"}, "Tauc gap": {"bar": "missed, with an error in a change of 23%, against a bar of 9% and 39% for predicting no change", "least_change_taken_as_resolved": "26%"}, "mean bond length": {"bar": "missed, with an error in a change of 2.7% among films, against a bar of 2% and 22% for predicting no change", "least_change_taken_as_resolved": "4%"}, "mean coordination number": {"bar": "missed, with an error in a change of 13% (15% among films), against a bar of 10% and 69% for predicting no change", "least_change_taken_as_resolved": "17%"}}}, "atoms_in_the_cell": {"O": 68, "P": 4, "Si": 29}, "density_g_per_cm3": 2.453, "youngs_modulus_gpa": 82.624, "mean_coordination": 4.061, "mean_bond_length_angstrom": 1.612, "formation_energy_ev_per_atom": -2.896, "static_dielectric_constant": 4.418, "refractive_index": 1.507, "tauc_gap_ev": 8.198, "bulk_modulus_gpa": 40.707, "shear_modulus_gpa": 35.561, "electronic_dielectric_constant": 2.247, "hse06_gap_between_levels_at_gamma_ev": 6.221, "failures": [], "structure_from_the_learned_potential": {"cubic_cell_side_angstrom": 11.142, "positions_angstrom": {"O": [[8.553, 11.104, 6.75], [5.148, 1.451, 0.609], [5.872, 5.888, 4.45], [10.185, 5.882, 1.542], [0.348, 3.522, 0.168], [3.922, 1.15, 2.879], [0.453, 4.186, 2.555], [7.619, 1.801, 5.288], [10.54, 9.543, 4.794], [8.058, 4.099, 4.287], [2.416, 2.528, 1.349], [4.026, 4.734, 5.991], [1.481, 5.684, 4.313], [2.325, 2.357, 9.94], [4.526, 3.77, 10.59], [6.92, 3.44, 0.664], [9.356, 4.646, 10.888], [1.935, 9.341, 4.784], [8.673, 8.856, 7.98], [4.49, 11.052, 9.132], [7.66, 6.239, 2.469], [9.813, 7.569, 3.338], [0.054, 1.942, 7.36], [2.644, 3.612, 3.638], [0.305, 4.353, 6.261], [2.504, 5.59, 2.048], [9.315, 0.102, 9.229], [1.348, 9.467, 1.01], [1.987, 6.185, 6.848], [7.919, 4.356, 8.925], [9.995, 10.203, 1.249], [10.869, 6.996, 5.7], [9.374, 3.241, 1.835], [5.715, 3.219, 4.591], [6.478, 4.528, 6.715], [0.676, 11.011, 2.962], [7.229, 2.124, 2.894], [9.03, 3.684, 6.739], [0.689, 0.854, 0.429], [4.042, 7.74, 5.53], [5.062, 6.451, 2.008], [0.928, 0.472, 5.476], [5.992, 0.606, 7.017], [10.924, 10.372, 7.497], [6.333, 8.287, 3.433], [3.804, 9.212, 7.541], [5.971, 10.686, 2.327], [3.058, 4.39, 8.463], [4.363, 6.613, 7.843], [6.282, 8.174, 7.006], [4.413, 9.919, 4.216], [8.005, 10.087, 10.887], [3.244, 7.727, 0.536], [6.88, 10.488, 4.822], [8.187, 1.127, 0.721], [8.467, 8.102, 5.491], [3.787, 10.349, 0.935], [6.816, 0.97, 9.513], [4.693, 3.557, 2.054], [8.645, 8.108, 1.048], [4.677, 2.339, 8.468], [10.446, 4.026, 8.761], [2.151, 0.167, 7.842], [8.989, 2.328, 9.91], [3.138, 7.857, 3.115], [2.563, 9.514, 9.84], [8.255, 6.318, 7.312], [10.188, 8.781, 10.291]], "P": [[1.713, 4.762, 3.107], [7.242, 2.887, 4.252], [9.256, 9.263, 0.168], [9.171, 3.783, 9.668]], "Si": [[5.946, 9.829, 3.697], [6.256, 6.702, 3.097], [9.082, 6.912, 2.067], [1.392, 2.3, 0.145], [9.94, 8.049, 4.845], [0.39, 10.704, 1.387], [10.558, 3.418, 7.229], [3.365, 8.724, 4.443], [8.0, 2.514, 1.477], [3.191, 10.288, 8.576], [4.671, 7.973, 7.012], [3.625, 3.179, 9.37], [7.225, 0.388, 5.995], [3.525, 6.908, 1.896], [3.367, 5.455, 7.3], [0.808, 5.821, 5.821], [9.364, 10.327, 7.93], [0.734, 10.382, 4.454], [5.53, 4.641, 5.411], [7.937, 4.743, 7.328], [5.546, 0.966, 8.542], [8.198, 0.606, 10.307], [4.706, 0.306, 1.675], [2.759, 9.271, 0.277], [7.889, 7.862, 6.983], [3.446, 2.657, 2.548], [0.734, 0.47, 7.087], [5.354, 3.081, 0.645], [10.39, 4.308, 1.131]]}}, "structure_relaxed_by_dft": {"cubic_cell_side_angstrom": 11.11, "positions_angstrom": {"O": [[8.553, 11.067, 6.728], [5.125, 1.443, 0.595], [5.861, 5.87, 4.439], [10.194, 5.871, 1.549], [0.354, 3.508, 0.17], [3.93, 1.133, 2.888], [0.456, 4.154, 2.561], [7.592, 1.805, 5.289], [10.496, 9.544, 4.783], [8.04, 4.085, 4.284], [2.399, 2.488, 1.364], [3.988, 4.73, 5.97], [1.473, 5.666, 4.299], [2.324, 2.329, 9.914], [4.504, 3.767, 10.556], [6.906, 3.428, 0.663], [9.331, 4.647, 10.874], [1.927, 9.32, 4.76], [8.655, 8.828, 7.963], [4.489, 11.018, 9.125], [7.651, 6.205, 2.44], [9.767, 7.605, 3.289], [0.055, 1.943, 7.356], [2.64, 3.594, 3.645], [0.285, 4.354, 6.242], [2.493, 5.554, 2.04], [9.311, 0.131, 9.196], [1.327, 9.413, 1.018], [1.962, 6.194, 6.835], [7.88, 4.337, 8.924], [9.948, 10.155, 1.251], [10.823, 6.994, 5.655], [9.352, 3.224, 1.844], [5.692, 3.209, 4.585], [6.434, 4.518, 6.716], [0.67, 10.998, 2.948], [7.199, 2.118, 2.9], [8.982, 3.658, 6.736], [0.672, 0.832, 0.409], [4.026, 7.71, 5.517], [5.051, 6.411, 1.994], [0.934, 0.491, 5.461], [5.983, 0.577, 6.997], [10.92, 10.332, 7.478], [6.338, 8.252, 3.41], [3.792, 9.196, 7.516], [5.97, 10.639, 2.294], [3.021, 4.371, 8.433], [4.345, 6.593, 7.835], [6.265, 8.154, 6.991], [4.416, 9.88, 4.193], [7.989, 10.062, 10.825], [3.234, 7.687, 0.52], [6.881, 10.457, 4.794], [8.165, 1.11, 0.734], [8.428, 8.082, 5.467], [3.753, 10.313, 0.942], [6.808, 0.999, 9.479], [4.676, 3.547, 2.05], [8.63, 8.056, 0.973], [4.662, 2.335, 8.427], [10.401, 4.025, 8.746], [2.164, 0.193, 7.824], [8.968, 2.334, 9.923], [3.128, 7.823, 3.1], [2.541, 9.495, 9.812], [8.236, 6.296, 7.295], [10.182, 8.806, 10.228]], "P": [[1.711, 4.737, 3.107], [7.217, 2.882, 4.252], [9.232, 9.242, 0.142], [9.139, 3.784, 9.66]], "Si": [[5.951, 9.792, 3.672], [6.249, 6.668, 3.079], [9.063, 6.894, 2.034], [1.388, 2.276, 0.146], [9.896, 8.051, 4.808], [0.377, 10.662, 1.382], [10.518, 3.413, 7.215], [3.357, 8.695, 4.426], [7.976, 2.499, 1.487], [3.187, 10.267, 8.556], [4.655, 7.95, 6.997], [3.608, 3.168, 9.334], [7.221, 0.378, 5.977], [3.513, 6.87, 1.883], [3.335, 5.45, 7.284], [0.792, 5.821, 5.803], [9.362, 10.292, 7.917], [0.731, 10.369, 4.441], [5.496, 4.632, 5.402], [7.896, 4.726, 7.323], [5.535, 0.965, 8.514], [8.188, 0.632, 10.272], [4.693, 0.295, 1.665], [2.737, 9.228, 0.276], [7.867, 7.839, 6.963], [3.439, 2.635, 2.554], [0.745, 0.479, 7.073], [5.335, 3.074, 0.639], [10.375, 4.29, 1.146]]}}, "run_times": ["melt and quench on the learned potential PET-MAD-S 1.6 (with VASP's single points, to correct its pressure), 6 runs (97 to 101 atoms): 4,545 to 7,631 s each on 4 vCPUs (AMD EPYC).", "r²SCAN+rVV10 relaxation in VASP, 6 runs (97 to 101 atoms): 216 to 475 s each on 16 vCPUs (AMD EPYC, Intel Xeon).", "r²SCAN response to a field in VASP, 4 runs (97 to 101 atoms): 629 to 1,454 s each on 16 vCPUs (AMD EPYC, Intel Xeon).", "r²SCAN response to a field in VASP (again, by damped steps, as the Born charges had missed their sum rule), 2 runs (97 to 101 atoms): 1,678 to 1,709 s each on 16 vCPUs (AMD EPYC).", "r²SCAN+rVV10 force constants in VASP, 4 runs (97 to 101 atoms): 561 to 682 s each on 16 vCPUs (AMD EPYC).", "r²SCAN+rVV10 elastic constants in VASP, 6 runs (97 to 101 atoms): 649 to 1,485 s each on 16 vCPUs (AMD EPYC, Intel Xeon).", "HSE06 levels in VASP, 4 runs (97 to 101 atoms): 145 to 204 s each on 16 vCPUs (AMD EPYC).", "r²SCAN optical spectrum in VASP, 4 runs (97 to 101 atoms): 343 to 603 s each on 16 vCPUs (AMD EPYC, Intel Xeon)."]}